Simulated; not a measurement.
{"formula": "Pd2CuP", "space_group": "Pnma", "property": "electric field gradients and quadrupole couplings", "method": {"name": "r²SCAN", "program": "dft", "known_error": "In our tests on 74 crystals, 83 quadrupole couplings of various elements lay typically 10% from the measured ones, and within 25% four times in five, though small ones can be far off."}, "notes": ["The gradients are for atoms at rest. Vzz is the tensor's principal value of largest size. A coupling is the size of eQVzz/h, for the isotope's tabulated quadrupole moment Q (Stone, IAEA, INDC(NDS)-0833, 2021)."], "caution": "Some of these results are doubtful; see the notes after them.", "values": {"sites": {"Pd": {"Vzz_1e21_V_per_m2": null}, "Cu": {"Vzz_1e21_V_per_m2": 2.08, "asymmetry": 0.77, "Vzz_axis": "at 43° to its shortest bond (to P)", "isotope": "63Cu", "quadrupole_coupling_size_MHz": 11.1, "highest_NQR_line_MHz": 6.06}, "P": {"Vzz_1e21_V_per_m2": 1.34, "asymmetry": 0.57}}}, "structure": {"cell": {"a": 6.05, "b": 7.184, "c": 5.154}, "sites": [["Pd", "8d", 0.1633, 0.0557, 0.1803], ["Cu", "4c", 0.001, 0.25, 0.591], ["P", "4c", 0.3726, 0.25, 0.4835]], "relaxed_in": "r²SCAN", "starting_structure": "a calculated one from the Alexandria database"}, "ground_state": {"method": "r²SCAN", "program": "dft", "energy_above_hull_meV_per_atom": 28, "magnetic_order": "none"}, "notes_on_the_results": {"notes": ["In 10²¹ V/m², Vzz comes out as +3.63 (asymmetry 0.93) at Pd. That isn't given as a value, since it's what is left of large parts that cancel, on which our codes have disagreed.", "By Löwdin's projections, Cu's d orbitals hold 9.75 electrons, and dxy + dx²−y² − (dxz + dyz)/2 − dz² is −0.02, with z along the axis of Vzz. These counts move charge from anions to cations, so they compare only between sites with like neighbours, and to about 0.03 electron. A positive imbalance makes Vzz more positive, but uneven p orbitals, which aren't counted, often outweigh it.", "At P, a coarser mesh of k-points may change the gradient by up to a quarter, or by 0.04 × 10²¹ V/m² where it is small.", "Where the asymmetry is near 1, Vzz's sign and axis say little."]}, "run_times": {"this_property": ["r²SCAN single point with electric field gradients, 2 runs (16 atoms): 21 s (420 k-points) and 34 s (840 k-points) on 16 vCPUs (Intel Xeon).", "r²SCAN single point (16 atoms, 420 k-points): 34 s on 16 vCPUs (Intel Xeon).", "Together these used 24 vCPU-minutes."]}}